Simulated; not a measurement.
{"formula": "MoS2", "space_group": "P6_3/mmc", "property": "band gap's change with temperature", "method": {"name": "the non-adiabatic theory of Allen, Heine and Cardona, with r²SCAN's electrons and harmonic phonons from displaced atoms in a supercell", "program": "VASP 6.6.1, with our DFT code for the Born charges, the electronic permittivity and the expansion's effect on the gap; UPET 0.3.1 for the learned potentials; phonopy 4.13.0 to test the phonons; and our own scripts for the force constants, the longest polar waves, Fröhlich's estimate and the expansion", "known_error": "In our tests on tetrahedral group IV, III–V and II–VI semiconductors, 12 slopes near 300 K were typically 12% off measurement, mostly too gentle, and 15 zero-point shifts 40% off (most against the values in Miglio et al., arXiv:2011.12765), mostly too large in size, but other crystals may err far more: in LiH the method missed nearly all of the gap's measured fall from 0 to 300 K."}, "notes": ["Each shift, and each change of the cell, is from the static crystal, whose atoms are at rest. A band edge's shift is positive upward in energy. The edges' wave vectors are the ground state's, and a real or warm crystal may order its valleys otherwise. Excitons, spin–orbit coupling and the phonons' anharmonicity are left out.", "The thermal expansion is by the quasi-harmonic approximation to first order, in the learned potential PET-OMAD, on a structure that the potential relaxed and DFT didn't. Its strains are put on the cell that is given, and DFT gives their effect on the gap.", "That expansion may be far off, as the learned potential that gives it has no dispersion, which layers, chains and molecules need.", "The phonons were calculated in one supercell, of 54 atoms and with one wave vector for its electrons, and interpolated to a mesh of 34×34×6, with a correction for longer polar waves.", "The vibrations are calculated without rVV10, in the cell that was relaxed with it.", "In our tests on layered HfS₂ and MoSe₂, the gap's fall from 0 to 300 K at a fixed lattice was a fifth and a half of the measured one (PMC9502516 and PMC8978178), and the expansion made both misses larger.", "Fröhlich's binding, αħω, is what the field of the polar phonons alone would give a carrier at its band edge, and is only for comparison. Its mass is the square of the mean of √m over directions and over the edge's bands, a polar phonon's energy from the edge.", "A band edge's k is in the reciprocal vectors of the cell that is given."], "caution": "Some of these results are doubtful; see the notes after them.", "values": {"slope_at_300_K_meV_per_K": null, "zero_point_shift_meV": null, "shift_at_300_K_meV": null, "change_from_0_to_300_K_meV": null, "band_gap_at_300_K_in_r²SCAN+rVV10_eV": null, "by_vibrations_at_a_fixed_lattice": {"slope_at_300_K_meV_per_K": -0.17, "zero_point_shift_meV": -40, "shift_at_300_K_meV": -70}, "valence_edge_at_a_fixed_lattice": {"at": "Γ", "slope_at_300_K_meV_per_K": -0.01, "zero_point_shift_meV": 2, "shift_at_300_K_meV": 0}, "conduction_edge_at_a_fixed_lattice": {"at": "a point near k = (0.18, 0.18, 0)", "slope_at_300_K_meV_per_K": -0.18, "zero_point_shift_meV": -38, "shift_at_300_K_meV": -70}, "frohlich_coupling": {"hole": 0.0094, "electron": 0.0088}, "frohlich_binding_meV": {"hole": 0.5, "electron": 0.4}, "frohlich_mass_m_e": {"hole": 0.75, "electron": 0.66}, "mean_electronic_permittivity": 11.7, "mean_static_permittivity": 11.8, "mean_polar_phonon_meV": 50, "mean_phonon_meV": 37, "rms_displacement_along_one_axis_pm": {"S": {"0 K": 4.4, "300 K": 7.3}, "Mo": {"0 K": 3.1, "300 K": 6.2}}}, "measured": ["Measured: electronic permittivity 6.2 (single crystal, along c, oscillator fit to polarized infrared reflectance).", "Measured: electronic permittivity 15.2 (2H, in the basal plane, infrared reflectivity).", "Measured: static permittivity 6.28 (2H, along c, infrared reflectivity).", "Measured: static permittivity 15.4 (2H, in the basal plane, infrared reflectivity).", "Measured: static permittivity 6.28 (2H, single crystal, along c, 298 K, derived from single-oscillator fit, infrared reflectance)."], "structure": {"cell": {"a": 3.173, "c": 12.435}, "sites": [["Mo", "2c", "1/3", "2/3", 0.25], ["S", "4f", "1/3", "2/3", 0.6249]], "relaxed_in": "r²SCAN+rVV10", "starting_structure": "a measured one from the Crystallography Open Database"}, "ground_state": {"method": "r²SCAN+rVV10", "program": "our DFT code", "energy_above_hull_meV_per_atom": 0, "band_gap_eV": 1.01, "magnetic_order": "none"}, "notes_on_the_results": {"notes": ["The expansion changes the volume by +0.57% at 0 K and +1.20% at 300 K, by which temperature it has changed a by +0.25% and c by +0.70%.", "That would move the gap by +13 meV at 0 K and +32 meV at 300 K, with a slope of +0.088 meV/K.", "With that expansion the gap's shifts at 0 and 300 K would be −27 and −38 meV, with a slope of −0.085 meV/K. Those totals are too unsure to be among the values, and the shifts at a fixed lattice aren't those of a real crystal.", "Halving that mesh moves the shifts at 0 and 300 K by 0 and 0 meV, and the slope by 0.00 meV/K.", "In VASP's runs for the vibrations, the gap between the wave vectors of the ground state's edges is 1.05 eV before any shift.", "The modes that slide and bend the layers are therefore rough, and so is the slope, which they feed.", "The remaining notes are on the crystal's structure and ground state.", "At its size, the gap in r²SCAN+rVV10 is typically 20 to 40% too narrow, by our tests, and can be under half the real one."]}, "run_times": {"this_property": ["Our DFT code, r²SCAN single point (6 atoms, 243 k-points): 2 s on 4 vCPUs (AMD EPYC).", "Our DFT code, r²SCAN DFPT permittivity and Born charges with their ground state (6 atoms, 243 k-points, 400-point k-mesh for the field's response in a reduced basis): 81 s on 4 vCPUs (Intel Xeon).", "The learned potential PET-OMAD, relaxation, and quasi-harmonic phonons in supercells (6-atom unit cell): 55 s on 4 vCPUs (Intel Xeon).", "Our DFT code, r²SCAN+rVV10 single point, 4 runs (6 atoms, 432 k-points): 5 s each on 4 vCPUs (AMD EPYC), summing to 20 s.", "Our DFT code, r²SCAN+rVV10 single point with band energies, 8 runs (6 atoms, 98 k-points): from 4 s (bands at 11 k-points) to 11 s (bands at 1 k-point) on 4 vCPUs, summing to 51 s."]}}